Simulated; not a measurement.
{"formula": "Cs2SiSeS2", "space_group": "C2/m", "property": "orbital make-up of the electronic states", "method": {"name": "r²SCAN+rVV10, with Löwdin's projections of the states", "program": "our DFT code", "known_error": "In our tests on 61 crystals, our DFT code and VASP agreed within 0.05 eV on a centre and 1 point on a share nine times in ten, but another choice of orbitals often changes a share by 10 to 60% of itself, and typically moves a centre by 0.1 eV, or by 0.3 for an early metal's d and 0.7 for a metal's p."}, "notes": ["Our DFT code projects the states on free atoms' orbitals, made orthogonal by Löwdin's method, and our own script averages over energy, so counts and shares are approximate.", "A shell's centre is the mean energy of the middle 80% of its filled states, over all its element's atoms, and its marks are the means around their 10% and 90% points. Its count includes its share of the bonds, so a formally empty shell has one too.", "Energies are from the valence-band top, and states are counted down to −17 eV. A shell may have gaps between its marks, so its centre is a mean and needn't be a level. Weight in a distant band can pull a mark far out, and the centre too.", "The shares of the highest filled and the lowest empty state are means over any states that are degenerate with them. Those within 0.3 eV can differ, since a flatter band nearby can outweigh that state.", "The empty d shell of Cs isn't projected on, so the other atoms' shares take in part of that weight.", "These states are calculated without spin–orbit coupling, which would split Cs 5p and Se 4p.", "The remaining notes are on the crystal's structure and ground state.", "The gap in r²SCAN+rVV10 is typically 20 to 30% too narrow, by our tests."], "caution": "Some of these results are doubtful; see the notes after them.", "values": {"filled_shells": {"Cs 5p": {"electrons_per_atom": 6.0, "centre_eV": -7.73, "lower_mark_eV": -8.0, "upper_mark_eV": -7.4}, "Si 3p": {"electrons_per_atom": 2.2, "centre_eV": null, "lower_mark_eV": null, "upper_mark_eV": -2.4}, "Se 4p": {"electrons_per_atom": 4.9, "centre_eV": -1.01, "lower_mark_eV": -3.9, "upper_mark_eV": -0.1}, "S 3p": {"electrons_per_atom": 4.9, "centre_eV": -2.08, "lower_mark_eV": -5.5, "upper_mark_eV": -0.5}}, "shares_within_0.3_eV_of_the_valence_band_top_percent": {"Se 4p": 64, "S 3p": 32, "the rest": 4}, "shares_within_0.3_eV_of_the_conduction_band_bottom_percent": {"S 3p": 24, "Si 3p": 14, "Se 4p": 6, "the rest": 56}, "shares_of_the_highest_filled_state_percent": {"Se 4p": 84, "S 3p": 13, "Si 3p": 1, "the rest": 3}, "shares_of_the_lowest_empty_state_percent": {"S 3p": 20, "Si 3p": 16, "Se 4p": 3, "the rest": 61}}, "structure": {"cell": {"a": 13.746, "b": 7.205, "c": 9.963, "beta": 125.11}, "sites": [["Cs", "4i", 0.0735, 0, 0.3559], ["Cs", "4i", 0.2878, 0, 0.1767], ["Si", "4i", 0.3888, 0, 0.8275], ["Se", "4i", 0.3943, 0, 0.6092], ["S", "4g", 0, 0.2756, 0], ["S", "4i", 0.2207, 0, 0.7797]], "relaxed_in": "r²SCAN+rVV10", "starting_structure": "a calculated one, made by putting other elements into a structure from the Materials Project or the Crystallography Open Database and relaxing it with the learned potential PET-OMat"}, "ground_state": {"method": "r²SCAN+rVV10", "program": "our DFT code", "energy_above_hull_meV_per_atom": 0, "magnetic_order": "none"}, "notes_on_the_results": {"notes": ["Part of Si 3p lies far down, among the s bands, which pull its lower mark down to −12.6 eV, and can pull its centre too, which comes out at −6.18 eV, so neither is given as a value.", "The highest energy at which Cs 5p holds most of the states is −7.47 eV, and the next band begins 0.70 eV above that.", "The rest of the states lies in shells that aren't named, such as most elements' outer s, or in no orbital, as between the atoms. At the conduction-band bottom it is so large that the named shells are a poor description. Most metals' empty p shells aren't projected on, so their neighbours' counts and shares take in part of that weight."]}, "run_times": {"this_property": ["Our DFT code, r²SCAN+rVV10 single point with density of states (12 atoms, 4×4×4 k-mesh, 9×9×9 k-mesh for the density of states): 34 s on 16 vCPUs (AMD EPYC)."]}}